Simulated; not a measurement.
{"property": "core-level binding energies and their shifts (XPS)", "surface": "Ru(0001), with a quarter layer of O in hcp hollows (2×2)", "species": "MoCl5 (molybdenum pentachloride), adsorbed whole. Its Mo is bonded to 1 O of the surface; 2 of its Cl are each bonded to 1 Ru of the surface; 1 of its Cl is bonded to 2 Ru of the surface.", "structure_from": "r²SCAN+rVV10 in our DFT code relaxed it, after a search with a learned potential. It's the lowest structure found in which the adsorbate stays whole, but the search also met a lower product of a reaction. In that functional it lies at -4.25 eV from the clean slab and the free adsorbate.", "series": ["Core levels after adsorption of compounds of Mo on Ru(0001), with a quarter layer of O in hcp hollows (2×2), changing the ligands", "Core levels after adsorption of the compounds MCl5 on Ru(0001), with a quarter layer of O in hcp hollows (2×2), changing the central atom M", "Core levels after adsorption of MoCl5 on metals with adsorbed O, changing the metal, with its usual cover of O", "Core levels after adsorption of MoCl5 on the metals, nitrides and oxides that meet in selective deposition, changing the surface", "Core levels after adsorption of MoCl5 on Ru(0001), changing how the surface is ended"], "slab": "The slab was cut from the bulk crystal, with 4 atomic layers. The lowest 2 are held at the bulk's places. Here its cell has 64 Ru, 4 O, Mo and 5 Cl in all, on 1.01 nm², which makes 0.99 of the added species per nm².", "definition": "A binding energy is the energy that takes one electron out of that atom's core shell, with the other electrons relaxed and the nuclei held, as in the main line of an X-ray photoelectron spectrum (XPS). It counts from the Fermi level. For a shift from a gas, the clean face's work function is added. A shift is this line less the other, so that a positive one is a higher binding energy. Its initial-state part is the change in the depth of the shell's Kohn–Sham level without a hole, and its final-state part is the rest, which is negative where the hole is better screened. Satellites, multiplets and vibrations are left out.", "method": "Plane-wave PAW DFT in VASP 6.6.1, in r²SCAN, RPBE and PBEsol, all on that one structure, with a cutoff of 450 eV, real-space projectors, Gaussian smearing of 0.15 eV, a shifted 3×3 mesh, and the Coulomb kernel cut off across the vacuum. The PAW files are Ru, O, Mo_sv and Cl_GW. Each energy is the difference of two self-consistent total energies, with and without the hole (ΔSCF). The hole is spherical and has no spin, and the rest of the core is frozen. The runs are spin-polarised, with a free moment. The electron goes to the Fermi level. Our own classical correction, for a charge and its mirror image with the calculated dipole, takes out the repulsion of the hole's periodic images. Charges are Bader's, from critic2, and count the hole's own. They're only a rough guide to a shift, since a hole makes its atom's basin swell, and the border between two atoms of one element moves easily. So a species' gain of Bader electrons overstates what the hole draws from the slab, most of all where its atom is bonded to the surface. A bond here is a distance within about 0.4 Å of the sum of two covalent radii.", "scale": "The calculation gives only differences, so each functional is made to match one measured line of each element, which no shift depends on: Mo 3d5/2 at 227.9 eV from the Fermi level in molybdenum (as given by the X-Ray Data Booklet); Cl 2p3/2 at 207.39 eV in HCl gas (as given by Beach, 1985); Ru 3d5/2 at 280 eV from the Fermi level in ruthenium (as given by the X-Ray Data Booklet); O 1s at 539.9 eV in H2O gas (as given by Ozaki et al., 2016).", "known_errors": "Our lab check was on faces of metals, clean and with atoms or small molecules. r²SCAN missed 19 measured shifts of the substrate's own top atoms by 0.07 eV on average, or 20% of their mean size (RPBE by 0.06 eV and PBEsol by 0.06 eV), and by 0.1 at most, and had the right sign in 15 of the 15 of 0.2 eV or more. It missed 34 binding energies by 0.20 eV on average, or 0.05% (RPBE by 0.26 eV and PBEsol by 0.27 eV), and by 0.7 at most. In a change of those from one species or surface to another it missed by 0.29 eV, or 23% of the changes' mean size. That met our own marks. It had no case like this one, with such a species on this sort of substrate, so these values' errors may be larger. A transition metal's own line in a compound is less sure: r²SCAN missed 6 measured shifts of Ti, Cr, Fe and Co between gases by 0.45 eV on average, or 18% (HSE06 by 0.30 eV). The scale of Mo is set in a metallic crystal, and carries over to other materials less well. On such scales r²SCAN's binding energies of gases were off from measurements by -0.1 to +0.1 eV for Sn, -1.2 to -0.3 eV for Ti, -1.1 to -0.3 eV for Cr, +0.3 to +0.4 eV for Fe and +0.2 to +0.9 eV for Co (at most 0.3%), and no other element was tested. A distance between such a line and another element's has that error too, and shifts between like compounds should be surer. On the molecules by which we chose the PAW files, r²SCAN's shifts differed on average from those of all-electron PySCF, whose whole core relaxes, by 0.17 eV for Mo (3%; 4 molecules; 0.04 eV in the final-state part alone), 0.09 eV for Cl (3%; 7 molecules; 0.03 eV in the final-state part alone), 0.34 eV for Ru (5%; 3 molecules; 0.07 eV in the final-state part alone) and 0.03 eV for O (2%; 8 molecules; 0.05 eV in the final-state part alone). In tests on Al, Cu or Ru, a line moved by 0.02 eV on average and 0.07 at most with the holes twice as far apart, at the same coverage (6 holes, in PBEsol); by 0.01 eV on average and 0.02 at most with a finer k-mesh (6 holes, in PBEsol); by 0.04 eV on average and 0.14 at most with a cutoff of 600 eV and exact projectors (6 holes, in r²SCAN). At the top of a tall species the holes' distance moved one by 0.11 eV. No thicker slab of a metal was tested. No shift of a surface species from a free molecule was checked against measurements, and such a one also has the error of the face's vacuum level. The lines are for this coverage, and include the field of the species in the other cells. In three PBEsol tests outside metals, a quarter of the coverage moved a line by 0.14 to 0.37 eV, or 14 to 27% of the species' change to the vacuum level. A line also depends on its structure: bonds 0.02 Å shorter moved one molecule's Hf 4f by 0.22 eV.", "substrate": {"about": "Its own lines are of a hole in a supercell of 96 atoms of the bulk crystal, at the slab's calculated lattice. The scales' crystals have lattices of their own, so even a pure metal's line can differ a little from the one that sets its scale.", "binding_energy_eV": {"Ru 3d5/2": {"r²SCAN": 279.99, "RPBE": 280.0, "PBEsol": 279.99}}, "clean_face's_work_function_eV": {"r²SCAN": 5.21, "RPBE": 5.02, "PBEsol": 5.3}, "work_function_with_the_species_in_r²SCAN_eV": 6.36}, "lines": [{"line": "Mo 3d5/2", "atom": "Mo1", "which_is": "Mo in MoCl5, bonded to 5 Cl, and to O of the surface", "atoms_like_it_with_itself": 1, "bond_lengths_ang": {"Cl": [2.31, 2.32, 2.48, 2.48, 2.63], "surface O": [2.06]}, "height_over_the_clean_face's_outermost_heavy_atom_ang": 1.6, "doubt": "The atom has a moment, so its measured line is split by the hole's spin, and this is only about the mean of those parts.", "binding_energy_eV": {"r²SCAN": 228.67, "RPBE": 228.63, "PBEsol": 228.64}, "shifts": [{"from": "free Mo(CO)6's Mo bonded to 6 C", "eV": {"r²SCAN": -0.97, "RPBE": -1.06, "PBEsol": -0.85}, "initial-state_part_in_r²SCAN_eV": 1.85, "final-state_part_in_r²SCAN_eV": -2.82}], "in_r²SCAN": {"bader_charge_without_and_with_the_hole_e": [1.77, 1.46], "species'_gain_of_bader_electrons_with_the_hole": 1.04, "moment_without_and_with_the_hole_muB": [1.58, 1.78], "correction_for_the_hole's_images_already_included_eV": 0.0}}, {"line": "Cl 2p3/2", "atom": "Cl2", "which_is": "Cl in MoCl5, bonded to Mo, and to 2 Ru of the surface", "atoms_like_it_with_itself": 1, "bond_lengths_ang": {"Mo": [2.63], "surface Ru": [2.44, 2.44]}, "height_over_the_clean_face's_outermost_heavy_atom_ang": 0.9, "binding_energy_eV": {"r²SCAN": 198.64, "RPBE": 198.77, "PBEsol": 198.88}, "shifts": [{"from": "free HCl's Cl bonded to H", "eV": {"r²SCAN": -3.54, "RPBE": -3.6, "PBEsol": -3.21}, "initial-state_part_in_r²SCAN_eV": 0.98, "final-state_part_in_r²SCAN_eV": -4.52}], "in_r²SCAN": {"bader_charge_without_and_with_the_hole_e": [-0.43, 0.0], "species'_gain_of_bader_electrons_with_the_hole": 0.7, "correction_for_the_hole's_images_already_included_eV": 0.0}}, {"line": "Cl 2p3/2", "atom": "Cl3", "which_is": "Cl in MoCl5, bonded to Mo, and to Ru of the surface", "atoms_like_it_with_itself": 2, "bond_lengths_ang": {"Mo": [2.48], "surface Ru": [2.43]}, "height_over_the_clean_face's_outermost_heavy_atom_ang": 1.2, "binding_energy_eV": {"r²SCAN": 198.06, "RPBE": 198.21, "PBEsol": 198.31}, "shifts": [{"from": "free HCl's Cl bonded to H", "eV": {"r²SCAN": -4.12, "RPBE": -4.16, "PBEsol": -3.78}, "initial-state_part_in_r²SCAN_eV": 0.12, "final-state_part_in_r²SCAN_eV": -4.24}], "in_r²SCAN": {"bader_charge_without_and_with_the_hole_e": [-0.5, 0.01], "species'_gain_of_bader_electrons_with_the_hole": 0.65, "correction_for_the_hole's_images_already_included_eV": -0.01}}, {"line": "Cl 2p3/2", "atom": "Cl4", "which_is": "Cl in MoCl5, bonded to Mo", "atoms_like_it_with_itself": 2, "bond_lengths_ang": {"Mo": [2.32]}, "height_over_the_clean_face's_outermost_heavy_atom_ang": 2.7, "binding_energy_eV": {"r²SCAN": 196.97, "RPBE": 197.2, "PBEsol": 197.27}, "shifts": [{"from": "free HCl's Cl bonded to H", "eV": {"r²SCAN": -5.21, "RPBE": -5.17, "PBEsol": -4.82}, "initial-state_part_in_r²SCAN_eV": -1.28, "final-state_part_in_r²SCAN_eV": -3.93}], "in_r²SCAN": {"bader_charge_without_and_with_the_hole_e": [-0.49, 0.06], "species'_gain_of_bader_electrons_with_the_hole": 0.72, "correction_for_the_hole's_images_already_included_eV": -0.05}}, {"line": "Ru 3d5/2", "atom": "Ru5", "which_is": "surface Ru bonded to O and 9 Ru, and to Cl of the species", "atoms_like_it_with_itself": 2, "bond_lengths_ang": {"O": [2.03], "Ru": "2.58 to 2.85", "species Cl": [2.44]}, "height_over_the_clean_face's_outermost_heavy_atom_ang": -1.1, "binding_energy_eV": {"r²SCAN": 280.16, "RPBE": 280.15, "PBEsol": 280.15}, "shifts": [{"from": "the substrate's own line", "eV": {"r²SCAN": 0.16, "RPBE": 0.15, "PBEsol": 0.16}, "initial-state_part_in_r²SCAN_eV": 0.21, "final-state_part_in_r²SCAN_eV": -0.05}], "in_r²SCAN": {"bader_charge_without_and_with_the_hole_e": [0.34, 0.02], "correction_for_the_hole's_images_already_included_eV": 0.0}}, {"line": "O 1s", "atom": "O6", "which_is": "surface O bonded to 3 Ru, and to Mo of the species", "atoms_like_it_with_itself": 1, "bond_lengths_ang": {"Ru": [2.01, 2.03, 2.04], "species Mo": [2.06]}, "height_over_the_clean_face's_outermost_heavy_atom_ang": 0.0, "binding_energy_eV": {"r²SCAN": 530.78, "RPBE": 530.93, "PBEsol": 531.22}, "in_r²SCAN": {"bader_charge_without_and_with_the_hole_e": [-0.97, -0.7], "correction_for_the_hole's_images_already_included_eV": 0.0}}, {"line": "Ru 3d5/2", "atom": "Ru7", "which_is": "surface Ru bonded to 9 Ru, and to Cl of the species", "atoms_like_it_with_itself": 2, "bond_lengths_ang": {"Ru": "2.59 to 2.73", "species Cl": [2.43]}, "height_over_the_clean_face's_outermost_heavy_atom_ang": -1.2, "binding_energy_eV": {"r²SCAN": 279.67, "RPBE": 279.7, "PBEsol": 279.72}, "shifts": [{"from": "the substrate's own line", "eV": {"r²SCAN": -0.32, "RPBE": -0.29, "PBEsol": -0.27}, "initial-state_part_in_r²SCAN_eV": -0.28, "final-state_part_in_r²SCAN_eV": -0.04}], "in_r²SCAN": {"bader_charge_without_and_with_the_hole_e": [0.13, -0.17], "correction_for_the_hole's_images_already_included_eV": 0.0}}], "agreement_of_the_functionals": {"shifts_whose_sign_they_agree_on": 6, "shifts_whose_sign_they_disagree_on": 0, "their_mean_span": "0.24 eV, or 10% of the shifts' mean size"}, "clean_face's_top_atoms'_binding_energies_in_r²SCAN_eV": ["O bonded to 3 Ru, 0.0 Å deep: 530.12", "Ru bonded to O and 9 Ru, 1.1 Å deep: 280.10", "Ru bonded to 9 Ru, 1.2 Å deep: 279.49", "Ru bonded to 12 Ru, 3.2 Å deep: 280.20"], "structure": {"about": "In Å, with z along the outward normal. The atoms with lines are numbered, and the rest of the species and the slab's nearest atoms follow.", "cell_ang": [[10.788, 0.0, 0.0], [-5.394, 9.343, 0.0], [0.0, 0.0, 22.0]], "atoms": ["Mo1 0.00 0.00 0.00", "Cl2 0.01 2.55 -0.63", "Cl3 2.45 0.11 -0.34", "Cl4 0.00 -2.02 1.13", "Ru5 1.29 2.57 -2.70", "O6 0.01 -1.34 -1.57", "Ru7 -2.68 0.22 -2.75", "Cl 0.00 1.06 2.04", "Cl -2.45 0.11 -0.34", "Ru 0.00 0.27 -2.77", "Ru 1.44 -2.17 -2.74", "O 2.79 3.39 -1.61", "Ru -1.44 -2.16 -2.75", "Ru 2.68 0.22 -2.75", "Ru -1.29 2.56 -2.70", "Ru 0.00 3.32 -4.80", "Ru -1.34 1.02 -4.82", "Ru -2.70 -1.34 -4.81", "Ru -4.06 1.02 -4.80", "Ru 1.34 1.03 -4.82", "Ru 2.70 3.35 -4.85", "Ru 0.00 4.93 -2.81", "Ru -3.96 -2.15 -2.72", "Ru -5.39 0.32 -2.72", "Ru -4.14 2.53 -2.73", "Ru 2.70 5.01 -2.73", "Ru 4.14 2.52 -2.73", "O -2.78 3.39 -1.60", "Ru 0.00 -1.32 -4.87", "Ru 0.00 -4.43 -2.81", "O -5.39 -1.34 -1.60"]}, "run_times": ["the ground state of a slab in VASP, in PBEsol and then RPBE and then r²SCAN (74 atoms): 11,299 s on 16 vCPUs (Intel Xeon).", "a core hole of a slab in VASP, in PBEsol and then RPBE and then r²SCAN, 7 runs (74 atoms): 3,127 to 5,283 s each on 16 vCPUs (AMD EPYC)."]}